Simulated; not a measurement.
{"step": "Si• + H₂ → Si–H + H", "site": "a dangling bond on Si, backed by two N and one O", "place": "1.9 Å into the amorphous Si₄O₅N₂ from interface 1, Si(001) under Si₄O₅N₂", "stack": "Si₄O₅N₂ on Si(001)", "series": ["a molecule that passivates one dangling bond and frees an H atom (at H150, a dangling bond on Si, backed by two N and one O) in a stack of Si₄O₅N₂ on Si(001), by the molecule", "the step X• + H₂ → X–H + H (X is the site's own atom), at the dangling bonds in a stack of Si₄O₅N₂ on Si(001)"], "model": "The clean cell has 236 atoms and is 11.5 × 11.5 Å in the plane. It repeats 18 Å of Si and 11 Å of amorphous Si₄O₅N₂, with no vacuum. In the plane the Si has r²SCAN's lattice constant (a = 5.444 Å). The film is one small, fully bonded network of about 2.4 g/cm³, which stands in for the glass. The channel's atoms with one, two and three bonds to O or N number 4, 4 and 1 at interface 1, and 4, 5 and 3 at interface 2. The cell is one of 48 networks that were annealed by switching bonds under a model of springs, with six H atoms on chosen sorts of site. The learned potential PET-MAD relaxed the lowest, and r²SCAN chose among eight for a low energy, a clean gap, a small field in the channel and a usual density. The cell was aged until 47 anneals and pushes with PET-MAD proposed nothing that r²SCAN put 0.01 eV lower. r²SCAN then relaxed its atoms and its period. A real interface has many local structures, and this is only one.", "method": "Plane-wave PAW DFT in our DFT code, with waves that fade out about a cutoff of 510 eV and end at 561, the one k-point (¼, ¼, ¼) and 0.01 eV of Gaussian smearing. A model of springs sketched routes for this step, with its possible partners and the sides from which they meet. PET-MAD and another learned potential followed those, and proposed 3 routes. The meta-GGA r²SCAN took a single point at each one's top, and relaxed the ends of the lowest 2, with all atoms free in a fixed lattice. It ran a climbing-image nudged elastic band of five inner images on 1 of them. The screened hybrid HSE06 then relaxed that route's ends and band again. The values in the double range-separated hybrid HISS and the long-range corrected hybrid LC-ωPBE are single points on HSE06's structures. The values in r²SCAN+rVV10 and the GGA RPBE are single points on r²SCAN's structures. The periodic images of each stage's fitted dipole are removed by this study's own model of layered dielectrics. Every functional's start, top and end were solved with a search for lower electronic states. This is one step at one site of one model, and another mechanism can be lower. The energies have no vibrations, tunnelling or temperature.", "known_errors": "Against 10 measured activation energies of H₂'s reaction with dangling bonds and of the H's loss, with zero-point terms, HSE06 was 0.35 eV off on average (16% of their size). That missed our marks, but beat predicting no change between like cases. The others' mean misses were: HISS 0.36 eV (17%), r²SCAN 0.39 eV (18%). At the Si and Ge of a channel, its barriers counted from H₂ in the gas were on average 0.33 eV too low (21%), and its energies to free an H atom 0.48 eV too high (18%). Some of the measured barriers count from H₂ dissolved in the oxide, which could move that first error by 0.1 eV (6%) either way. Those are all in Si, SiGe, SiC or SiO₂, and no other material's, passivant's or step's energy was checked. In 162 cases drawn at random, a wider search from another seed found a top over 0.1 eV lower in r²SCAN for 11, by up to 1.05 eV (65% of its barrier). In 124 cases, VASP's r²SCAN barrier on the same structures differed by 0.01 eV on average (0.9%). A site alone was relaxed once from the clean stack's structure, with no search for lower forms. ", "conventions": "The reaction energy is the end's less the start's. Each is this route's own local minimum, with the reactants or the products side by side, and their lowest form can lie well under it. Atoms keep their numbers in the clean stack, but for added ones and the site's own H, which follow those, and z runs across the layers. Each near atom is given in one periodic image, so a bond may cross the cell's edge. An IAO charge is an atom's charge in our DFT code's intrinsic atomic orbitals.", "bonds_in_HSE06": {"broken": ["H237–H238"], "formed": ["Si149–H237"]}, "barrier_eV": {"HSE06": 0.63, "HISS": 0.62, "LC-ωPBE": 0.64, "r²SCAN": 0.62, "r²SCAN+rVV10": 0.61, "RPBE": 0.77}, "reverse_barrier_eV": {"HSE06": 0.17, "HISS": 0.25, "LC-ωPBE": 0.28, "r²SCAN": 0.1, "r²SCAN+rVV10": 0.11, "RPBE": 0.06}, "reaction_energy_eV": {"HSE06": 0.46, "HISS": 0.37, "LC-ωPBE": 0.36, "r²SCAN": 0.52, "r²SCAN+rVV10": 0.51, "RPBE": 0.7}, "eV over the neutral dangling bond alone and H₂ in the gas": {"start": {"HSE06": -0.01, "HISS": -0.02, "LC-ωPBE": 0.01, "r²SCAN": -0.04, "r²SCAN+rVV10": -0.13, "RPBE": 0.09}, "top": {"HSE06": 0.62, "HISS": 0.6, "LC-ωPBE": 0.65, "r²SCAN": 0.57, "r²SCAN+rVV10": 0.48, "RPBE": 0.86}, "end": {"HSE06": 0.45, "HISS": 0.35, "LC-ωPBE": 0.37, "r²SCAN": 0.48, "r²SCAN+rVV10": 0.37, "RPBE": 0.8}}, "eV over the neutral passivated site alone and a free H atom": {"start": {"HSE06": -0.45, "HISS": -0.37, "LC-ωPBE": -0.35, "r²SCAN": -0.61, "r²SCAN+rVV10": -0.68, "RPBE": -0.62}, "top": {"HSE06": 0.18, "HISS": 0.25, "LC-ωPBE": 0.29, "r²SCAN": 0.01, "r²SCAN+rVV10": -0.07, "RPBE": 0.14}, "end": {"HSE06": 0.01, "HISS": 0.0, "LC-ωPBE": 0.01, "r²SCAN": -0.09, "r²SCAN+rVV10": -0.17, "RPBE": 0.08}}, "reaction_energy_between_the_separated_parts_eV": {"HSE06": 0.44, "HISS": 0.35, "LC-ωPBE": 0.36, "r²SCAN": 0.57, "r²SCAN+rVV10": 0.54, "RPBE": 0.71}, "agreement_of_the_functionals": {"spread_of_the_barrier": "0.16 eV, or 25% of HSE06's barrier", "all_give_the_reaction_energy_one_sign": true}, "paths": {"HSE06": {"distance_along_it_angstrom": [0.0, 1.8, 3.4, 4.67, 5.59, 6.47, 7.47], "uncorrected_energy_eV": [0.0, 0.01, 0.0, 0.14, 0.63, 0.48, 0.46], "lengths_angstrom": {"Si149–H237": [3.71, 3.66, 3.2, 2.32, 1.55, 1.47, 1.46], "H237–H238": [0.75, 0.74, 0.75, 0.76, 1.21, 2.2, 2.71]}}, "r²SCAN": {"distance_along_it_angstrom": [0.0, 1.0, 2.01, 3.3, 4.33, 5.35, 6.18], "uncorrected_energy_eV": [0.0, 0.01, 0.01, 0.11, 0.62, 0.53, 0.52], "lengths_angstrom": {"Si149–H237": [3.66, 3.43, 3.33, 2.39, 1.55, 1.46, 1.46], "H237–H238": [0.74, 0.74, 0.74, 0.75, 1.22, 2.3, 2.83]}}}, "hydrogen's_vibrations_in_r²SCAN": {"moving_atoms_with_all_others_held": ["H237", "H238"], "harmonic_modes_per_cm": {"start": [72, 118, 157, 236, 254, 4384], "top": ["846i", 127, 316, 723, 977, 1575], "end": [102, 140, 158, 807, 955, 2287], "H₂ in the gas": [4437]}, "zero_point_energy_to_add_eV": {"barrier": {"H": -0.093, "D": -0.066}, "top_over_H₂_in_the_gas": {"H": -0.04, "D": -0.03}, "reverse_barrier": {"H": -0.045, "D": -0.032}, "reaction_energy": {"H": -0.048, "D": -0.034}}}, "rates": {"about": "Estimates as (kT/h) exp(−barrier/kT), with any zero-point term above, and with no entropy or tunnelling. They are for atoms that already lie as at that end, so the supply of a reactant isn't in them. A barrier under 0.15 eV has none, nor has a path with no top between its ends, or an end that is held or that lies over a dip. The isotope ratio is from the harmonic partition functions of the modes above. An error of 0.1 eV is a factor of 18 at 125 °C, and of 6 at 400 °C.", "forward at 125 °C": {"log10_per_second": {"HSE06": 6.1, "HISS": 6.2, "LC-ωPBE": 6.0, "r²SCAN": 6.2, "r²SCAN+rVV10": 6.4, "RPBE": 4.3}, "spread_in_decades": 2.1, "rate_over_that_with_D_for_every_moving_H": 4.4}, "forward at 400 °C": {"log10_per_second": {"HSE06": 9.1, "HISS": 9.2, "LC-ωPBE": 9.1, "r²SCAN": 9.2, "r²SCAN+rVV10": 9.3, "RPBE": 8.1}, "spread_in_decades": 1.2, "rate_over_that_with_D_for_every_moving_H": 2.8}, "reverse at 125 °C": {"log10_per_second": {"HISS": 10.3, "LC-ωPBE": 9.9}, "spread_in_decades": 0.4, "rate_over_that_with_D_for_every_moving_H": 2.0}, "reverse at 400 °C": {"log10_per_second": {"HISS": 11.6, "LC-ωPBE": 11.4}, "spread_in_decades": 0.2, "rate_over_that_with_D_for_every_moving_H": 1.7}}, "electrons_in_HSE06": {"gap of Si, eV": 1.13, "start": {"iao_charges": {"H237": -0.01, "H238": 0.0, "Si149": 1.22}, "hirshfeld_spins": {"Si149": 0.61}, "localised orbitals over the valence edge of Si": [{"eV": -0.55, "spin": "up", "filling": 1.0, "largest_shares": {"Si149": 0.27, "O197": 0.05, "N126": 0.04}}]}, "top": {"iao_charges": {"H237": -0.13, "H238": -0.03, "Si149": 1.37}, "hirshfeld_spins": {"H238": 0.59, "Si149": 0.17}}, "end": {"iao_charges": {"H237": -0.14, "H238": 0.01, "Si149": 1.38}, "hirshfeld_spins": {"H238": 0.87}}}, "ends_in_HSE06": {"start": [{"atom": "H237", "bonds_angstrom": {"H238": 0.746}}, {"atom": "H238", "bonds_angstrom": {"H237": 0.746}}, {"atom": "Si149", "bonds_angstrom": {"O197": 1.63, "N126": 1.746, "N128": 1.785}, "bond_angles_degrees": [107.3, 108.0, 118.4]}], "end": [{"atom": "H237", "bonds_angstrom": {"Si149": 1.465}}, {"atom": "H238", "bonds_angstrom": {}}, {"atom": "Si149", "bonds_angstrom": {"H237": 1.465, "O197": 1.624, "N126": 1.738, "N128": 1.777}, "bond_angles_degrees": [104.1, 107.0, 108.4, 108.6, 110.2, 118.4]}]}, "near_atoms_in_HSE06_angstrom": {"start": {"H238": [-0.55, -0.19, 0.42], "H237": [-0.78, -0.83, 0.12], "Si149": [2.0, 1.19, -1.28], "O190": [0.47, 1.55, 2.17], "O197": [1.11, 1.09, -2.64], "O196": [2.91, 0.79, 1.36], "N128": [3.35, 0.05, -1.06], "Si161": [2.06, 1.92, 2.12], "N132": [-1.67, -3.37, -0.62], "O215": [0.27, 3.82, -0.38], "Si179": [3.87, -0.24, 0.55], "H146": [1.92, -1.51, 3.15], "N126": [2.67, 2.8, -1.19], "O191": [-3.83, -1.59, -0.22], "O218": [2.17, 3.37, 1.41], "Si175": [1.87, 3.86, -0.12], "Si111": [0.63, 0.91, -4.21], "Si180": [-3.23, -2.85, -1.16], "Si147": [-1.27, -4.28, 0.89], "O186": [-1.2, -3.85, 2.46], "Si178": [4.56, 0.13, -2.24], "Si165": [4.26, 3.06, -1.78], "N131": [4.63, 1.75, -2.78]}, "top, those over 0.1 Å from the start": {"H238": [0.0, 0.0, 0.0], "H237": [0.89, 0.76, -0.29]}, "end, those over 0.1 Å from the start": {"H238": [0.16, -1.32, 0.95], "H237": [0.99, 0.97, -0.26]}}, "run_times": ["r²SCAN relaxation in our DFT code (236 atoms): 60 s on 16 vCPUs (AMD EPYC).", "r²SCAN single point with a search for lower states in our DFT code, 5 runs (235 to 237 atoms): 93 to 205 s each on 16 vCPUs (AMD EPYC, Intel Xeon).", "sketches of the reaction's routes from a model of springs: 4 s on 2 vCPUs (AMD EPYC).", "searches for saddles and their ends with a learned potential, and not DFT (237 atoms): 56 s on one shared H100.", "r²SCAN single point in our DFT code, 3 runs (237 atoms): 53 to 125 s each on 16 vCPUs (AMD EPYC, Intel Xeon).", "r²SCAN relaxation of a reaction's end in our DFT code, 5 runs (235 to 237 atoms): 137 to 433 s each on 16 vCPUs (AMD EPYC, Intel Xeon).", "search of the reaction's routes with the learned potential PET-MAD (237 atoms): 1,724 s on 16 vCPUs (AMD EPYC).", "r²SCAN elastic band in our DFT code (237 atoms): 2,593 s on 16 vCPUs (Intel Xeon).", "HSE06 relaxation in our DFT code (236 atoms): 245 s on 16 vCPUs (AMD EPYC).", "HSE06 single point with a search for lower states in our DFT code, 5 runs (235 to 237 atoms): 29 to 31 s each on one H200.", "HSE06 relaxation of a reaction's end in our DFT code, 3 runs (235 to 237 atoms): 20 to 42 s each on one H200.", "HSE06 elastic band in our DFT code (237 atoms): 185 s on one H200.", "HISS single point with a search for lower states in our DFT code, 5 runs (235 to 237 atoms): 42 to 49 s each on one H200.", "RPBE single point with a search for lower states in our DFT code, 5 runs (235 to 237 atoms): 75 to 310 s each on 16 vCPUs (AMD EPYC, Intel Xeon).", "r²SCAN+rVV10 single point with a search for lower states in our DFT code, 5 runs (235 to 237 atoms): 117 to 316 s each on 16 vCPUs (AMD EPYC, Intel Xeon).", "LC-ωPBE single point with a search for lower states in our DFT code, 3 runs (237 atoms): 55 to 58 s each on one H200.", "LC-ωPBE single point with a search for lower states in our DFT code, 2 runs (235 to 236 atoms): 63 to 68 s each on one H100.", "r²SCAN displacements of hydrogen in our DFT code, 3 runs (237 atoms): 413 to 855 s each on 16 vCPUs (AMD EPYC, Intel Xeon)."]}